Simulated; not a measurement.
{"formula": "Au7Ga", "space_group": "Fm-3m", "property": "Mössbauer parameters", "of": {"nucleus": "197Au"}, "method": {"name": "r²SCAN", "program": "dft", "known_error": "Those of linear gold(I) were 11 to 38% too small, and those of square-planar gold(III) up to 1.9 mm/s off, most of all where the measured one is near zero."}, "notes": ["Spin–orbit coupling is left out, which can move the gradients at and beside Au. In our tests it moved some heavy elements' by next to nothing, and Bi's in Bi₂Se₃ by over half."], "structure": {"cell": {"a": 8.22}, "sites": [["Au", "4a", 0, 0, 0], ["Au", "24d", 0, 0.25, 0.25], ["Ga", "4b", 0.5, 0.5, 0.5]], "relaxed_in": "r²SCAN", "starting_structure": "a calculated one from the Alexandria database"}, "values": {"sites": {"Au1": {"isomer_shift_mm_per_s": null, "quadrupole_splitting_mm_per_s": 0}, "Au2": {"isomer_shift_mm_per_s": null, "quadrupole_splitting_mm_per_s": 1.03, "Vzz_1e21_V_per_m2": 9.67, "asymmetry": 0.15, "Vzz_axis": "along ⟨110⟩ (towards a neighbouring Ga)"}}}, "ground_state": {"method": "r²SCAN", "program": "dft", "energy_above_hull_meV_per_atom": 40, "magnetic_order": "none"}, "notes_on_the_results": {"notes": ["The parameters are for atoms at rest. Velocities are for the γ ray of 77.3 keV. The splitting has the sign of eQVzz, for the ground level's tabulated quadrupole moment Q of +547 mb (Stone, IAEA, INDC(NDS)-0833, 2021). A site's number counts its element's sites in the structure's order.", "At Au1 the isomer shift comes out as −1.22 mm/s.", "At Au2 the isomer shift comes out as −0.46 mm/s.", "By Löwdin's projections in the DFT code, Au1's d orbitals hold 9.78 electrons; Au2's d orbitals hold 9.74 electrons, and dxy + dx²−y² − (dxz + dyz)/2 − dz² is +0.04, with z along the axis of Vzz. These counts move charge from anions to cations, so they compare only between sites with like neighbours, and to about 0.03 electron. A positive imbalance makes Vzz more positive, but uneven p orbitals, which aren't counted, often outweigh it.", "The isomer shift is against a source in Pt, from the density at the nucleus by a straight line that is fitted to the measured shifts of 12 sites. It misses those by nearly a fifth of their range, so the shift isn't given as a value."]}, "run_times": {"this_property": ["r²SCAN single point with electric field gradients (8 atoms, 14×14×14 k-mesh): 1.9 min on 4 vCPUs (Intel Xeon).", "r²SCAN single point with electric field gradients on a coarser k-mesh as a check (8 atoms, 11×11×11 k-mesh): 24 s on 4 vCPUs (Intel Xeon).", "r²SCAN single point (8 atoms, 9×9×9 k-mesh): 13 s on 4 vCPUs (AMD EPYC).", "Together these used 9.9 vCPU-minutes."]}}